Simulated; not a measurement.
{"material": "amorphous W₇₈Al₂₂", "family": "amorphous metals", "design": {"base": "W", "second": "Al", "second_percent": 22, "third": null, "third_percent": 0, "fourth": null, "fourth_percent": 0}, "nominal_atomic_percent": {"Al": 22.0, "W": 78.0}, "method": "One cell of this glass, which learned potentials quenched from the melt and DFT then relaxed. One cell's values scatter about the glass's. So fast a quench leaves more disorder than a real glass has, and the composition may really crystallise or unmix. VASP then calculated the cells in r²SCAN at one k-point, without spin. A cell counts as relaxed if no force is over 0.15 eV/Å. For the moduli, our DFT code relaxed the atoms of this cell further, to a tolerance of 0.01 eV/Å, in r²SCAN at one k-point, at VASP's volume and with spin treated as in VASP. No atom moved by more than 0.02 Å. Our DFT code then relaxed the atoms again under each of six strains, at ±1%. A cell gives no moduli if an atom then moves by over 0.15 Å. One k-point is coarse for a metal, so a finer mesh could move the moduli either way. The moduli are Voigt's averages, an upper bound. Neighbours are counted within the mean of their solid-angle shells, and their means are over the atoms. The mean bond length averages each kind of bond's median. The formation energy is from the elements' crystals and molecules, whose runs had their own cutoff and k-meshes, with no correction.", "check_against_measurements": {"summary": "Against measurements on amorphous metals, this method's mean error, and its root-mean-square error in a change, were: density 3% high and 9% (31 cases); Young's modulus 9% low and 17% (58 cases, and 2 with no value). Over amorphous materials of all sorts, they were 1% high and 2% for 50 bond lengths, and 1% high and 13% for 53 coordination numbers. No formation energy or thermal conductivity was compared. Magnetisations were compared almost only for alloys rich in Fe, Co and Ni. The spins start parallel, so a dilute alloy can keep a moment here and really be no ferromagnet, as Co₄₅Y₅₅ did, with 0.12 T. Moduli for which DFT relaxed the atoms under strain, as here, weren't compared with measurements. In those that were, a learned potential proposed how the atoms shift, which relaxes them less fully, and so gives stiffer values. So this record's method is probably further below measured moduli, on average, than that comparison shows.", "properties": {"density": {"bar": "missed, with an error in a change of 9%, against a bar of 5.5% and 80% for predicting no change", "least_change_taken_as_resolved": "10%"}, "Young's modulus": {"bar": "unchecked", "least_change_taken_as_resolved": "22%"}}}, "atoms_in_the_cell": {"Al": 22, "W": 78}, "density_g_per_cm3": 15.417, "youngs_modulus_gpa": 192.074, "mean_coordination": 12.6, "mean_bond_length_angstrom": 2.858, "formation_energy_ev_per_atom": 0.278, "bulk_modulus_gpa": 226.137, "shear_modulus_gpa": 70.697, "failures": [], "structure_from_the_learned_potential": {"cubic_cell_side_angstrom": 11.708, "positions_angstrom": {"Al": [[8.606, 11.1, 4.568], [1.306, 6.605, 0.408], [11.502, 0.212, 1.927], [10.359, 8.0, 1.052], [8.484, 3.672, 1.082], [9.464, 9.603, 8.987], [0.121, 0.642, 6.836], [9.637, 7.209, 7.608], [4.537, 0.119, 7.567], [2.634, 1.23, 6.024], [10.658, 6.954, 5.279], [8.817, 5.15, 9.013], [7.883, 7.234, 4.698], [6.559, 6.671, 6.992], [0.952, 8.863, 10.729], [4.302, 11.17, 4.797], [8.912, 3.747, 3.649], [3.899, 3.576, 1.381], [11.526, 5.101, 8.834], [6.513, 10.465, 1.281], [5.175, 8.304, 1.975], [0.476, 2.573, 9.093]], "W": [[9.849, 8.802, 3.72], [0.46, 7.102, 2.887], [6.493, 10.055, 8.613], [0.947, 1.988, 4.059], [9.177, 11.681, 7.117], [5.217, 2.315, 5.698], [4.469, 4.491, 3.833], [7.782, 2.096, 5.395], [7.131, 1.292, 0.733], [9.626, 1.261, 0.251], [1.049, 5.922, 6.637], [9.43, 4.742, 6.049], [0.949, 8.653, 4.967], [10.7, 10.463, 11.396], [2.499, 6.226, 4.509], [10.394, 7.169, 10.184], [2.046, 1.615, 1.463], [3.186, 8.403, 0.321], [0.452, 1.198, 11.226], [10.932, 5.272, 1.112], [2.546, 3.754, 5.37], [7.707, 7.946, 2.035], [3.821, 10.668, 2.118], [9.119, 10.528, 1.91], [3.248, 8.686, 3.73], [2.303, 0.716, 8.699], [3.683, 1.85, 3.51], [6.139, 5.264, 9.386], [11.097, 11.126, 4.363], [4.576, 7.439, 9.126], [6.561, 5.512, 2.215], [4.404, 5.068, 6.701], [0.785, 9.488, 1.932], [4.644, 1.098, 0.995], [8.438, 6.061, 11.677], [5.268, 9.523, 10.909], [6.86, 4.804, 4.921], [4.862, 2.878, 8.753], [8.981, 1.37, 2.801], [6.371, 0.428, 3.37], [3.267, 9.758, 9.045], [9.405, 6.145, 2.987], [5.893, 3.657, 11.571], [5.104, 0.507, 10.181], [10.296, 1.993, 5.028], [0.479, 8.216, 8.031], [7.047, 3.852, 7.379], [7.762, 2.815, 10.085], [7.472, 7.631, 9.259], [10.679, 9.66, 6.448], [1.87, 11.235, 3.859], [3.647, 6.264, 1.972], [5.236, 7.121, 4.535], [3.119, 7.562, 6.83], [5.805, 6.817, 11.611], [4.967, 9.25, 6.534], [2.003, 6.744, 9.519], [2.241, 10.26, 6.55], [6.579, 11.379, 6.058], [11.535, 4.619, 4.213], [7.822, 11.397, 10.538], [3.128, 2.369, 10.7], [8.184, 8.879, 11.324], [0.308, 10.749, 8.97], [7.043, 1.224, 8.102], [9.956, 0.797, 9.43], [6.435, 9.529, 3.915], [2.542, 4.297, 8.445], [11.15, 2.841, 1.936], [6.366, 2.921, 2.788], [1.191, 4.017, 11.321], [2.522, 11.098, 11.299], [0.404, 3.316, 6.672], [3.59, 5.34, 11.05], [10.303, 3.584, 10.718], [1.768, 4.391, 2.457], [9.683, 2.808, 7.785], [7.996, 9.093, 6.489]]}}, "structure_relaxed_by_dft": {"cubic_cell_side_angstrom": 11.717, "positions_angstrom": {"Al": [[8.604, 10.979, 4.496], [1.502, 6.409, 0.332], [11.481, 0.284, 1.969], [10.382, 7.987, 1.044], [8.431, 3.625, 1.017], [9.426, 9.658, 8.953], [0.161, 0.63, 6.821], [9.727, 7.158, 7.505], [4.584, 0.141, 7.574], [2.632, 1.244, 6.064], [10.808, 6.906, 5.201], [8.862, 5.101, 9.048], [8.022, 7.254, 4.87], [6.472, 6.734, 6.97], [0.971, 8.806, 10.753], [4.303, 11.292, 4.86], [8.915, 3.753, 3.563], [3.826, 3.709, 1.313], [11.547, 5.085, 8.94], [6.624, 10.392, 1.462], [5.116, 8.374, 1.962], [0.337, 2.411, 9.073]], "W": [[9.987, 8.75, 3.686], [0.529, 7.144, 2.772], [6.376, 9.936, 8.754], [0.98, 2.028, 4.055], [9.264, 0.055, 6.975], [5.235, 2.424, 5.719], [4.458, 4.52, 3.887], [7.766, 2.127, 5.363], [7.061, 1.219, 0.71], [9.559, 1.192, 0.233], [0.963, 5.905, 6.71], [9.468, 4.681, 5.991], [0.965, 8.716, 4.872], [10.661, 10.412, 11.354], [2.387, 6.227, 4.577], [10.252, 7.238, 10.19], [2.008, 1.659, 1.472], [3.38, 8.107, 11.663], [0.428, 1.089, 11.235], [10.972, 5.268, 1.082], [2.582, 3.772, 5.459], [7.681, 7.904, 2.202], [3.874, 10.714, 2.173], [9.257, 10.478, 1.902], [3.449, 8.832, 4.055], [2.309, 0.659, 8.737], [3.687, 1.918, 3.515], [6.208, 5.353, 9.372], [11.14, 11.151, 4.396], [4.725, 7.58, 9.156], [6.445, 5.454, 2.067], [4.174, 5.223, 7.119], [0.671, 9.572, 1.943], [4.586, 1.164, 0.989], [8.452, 6.093, 0.049], [5.046, 9.983, 11.178], [6.877, 4.84, 4.91], [4.917, 2.964, 8.731], [8.924, 1.344, 2.772], [6.363, 0.467, 3.434], [3.323, 9.857, 9.062], [9.435, 6.156, 2.999], [5.844, 3.623, 11.55], [5.126, 0.697, 10.135], [10.304, 1.979, 4.956], [0.505, 8.211, 8.044], [7.05, 3.879, 7.373], [7.718, 2.747, 10.077], [7.651, 7.597, 9.184], [10.738, 9.667, 6.48], [1.9, 11.268, 3.788], [3.636, 6.34, 2.122], [5.282, 7.026, 4.479], [3.04, 7.711, 6.831], [5.842, 6.888, 11.618], [4.952, 9.313, 6.514], [2.147, 6.688, 9.354], [2.198, 10.274, 6.568], [6.635, 11.374, 6.095], [11.567, 4.573, 4.201], [7.789, 11.341, 10.545], [3.097, 2.359, 10.672], [8.139, 8.813, 11.363], [0.252, 10.724, 8.937], [7.119, 1.193, 8.096], [9.889, 0.745, 9.407], [6.321, 9.508, 4.027], [2.34, 4.042, 8.474], [11.116, 2.851, 1.853], [6.373, 2.916, 2.775], [1.145, 3.917, 11.283], [2.55, 11.156, 11.361], [0.387, 3.293, 6.68], [3.763, 5.193, 10.641], [10.285, 3.495, 10.725], [1.732, 4.426, 2.507], [9.653, 2.79, 7.738], [8.027, 9.161, 6.613]]}}, "run_times": ["tight r²SCAN relaxation in our DFT code, 5 runs (100 atoms): 20 to 39 s each on 16 vCPUs (AMD EPYC).", "r²SCAN relaxations in our DFT code at a strain of each sign, 21 runs (100 atoms): 34 to 241 s each on 16 vCPUs (AMD EPYC, Intel Xeon)."]}